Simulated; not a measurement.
{"material": "amorphous Al₂O₃ on monolayer MoS₂", "family": "amorphous insulators on monolayer channels", "design": {"channel": "MoS2", "host": "Al", "guest": "Al", "share": 0.4, "nitrogen": 0}, "what": "one periodic stack of amorphous Al₂O₃ and monolayer MoS₂, with two interfaces", "formula": "Al54Mo12H8O85S24", "method": "A stack is periodic, with one perfect trigonal prismatic sheet of 12 formula units between the two faces of a film of the insulator. The film was melted and quenched alone by the learned potential PET-MAD, with every mass set to 25 u, and four hydrogens on each face, which extra anions balance (two H₂O in an oxide). Restraints kept it within 21 Å, the anions apart, and each hydrogen on an anion near its face. That potential, with D3's dispersion, laid the sheet on the film and set the stack's height. Then r²SCAN+rVV10 relaxed its atoms for up to about eight steps at Γ, and r²SCAN at one other k-point lined up the sheet and the film's middle by the potentials at their atoms. The insulator's edges are medians over 6 cells of the glass alone, which PET-MAD quenched and r²SCAN relaxed. They are from PBE0 with 1/ε∞ of exact exchange, in one snapshot of PET-MAD's zero-point and 300 K vibrations. The sheet is cut from the 2H crystal, as r²SCAN+rVV10 relaxes that. Its edges are the free sheet's in HSE06, each moved as spin–orbit coupling moves r²SCAN's. The code is our DFT code, but for the crystal, the spin–orbit shifts and the glass's ε∞, which are VASP's.", "check_against_measurements": {"summary": "This method failed its check, against 20 barriers for holes by photoemission on MoS₂ and WS₂ of one or more layers. A change of insulator was 1.31 eV off (root mean square), where 0.5 was allowed and predicting no change gives 1.28. The values were 1.0 eV off, and the worst, one each of TiO₂ and ZnO, 2.5 eV. Three changes of channel on silica were 0.95 eV off, against 0.57. Six conduction edges by internal photoemission were from 0.4 eV too low to 1.4 eV too high. These figures are from before hydrogen was tethered to the anions in the melt. The channel's gap, which the barrier for electrons subtracts, is unchecked, as are the density, the permittivity and the bonds.", "properties": {}}, "caveats": ["The barriers rest on the dipoles of the film's faces, which the potential and the assumed amount of hydrogen set, and the standard errors leave that out. The potential feels no long-range field, and nothing keeps a film unpolarised. So a stack's barriers are for the film's middle, between faces whose own can differ by 2 eV. An insulator that is grown on a sheet may meet it quite differently, and its screening of the sheet's gap isn't included.", "A stack has a gap if r²SCAN gives it over 0.3 eV at its one k-point. The others are averaged in, and the mean is unsound if they are the majority.", "By our own rule, a cell is partly crystallised if its cations' strongest Bragg peak is over half a perfect crystal's. Glassy ones have 0.15 to 0.4 of it, and some lie between.", "The hybrid's gaps of these glasses can miss those of real films by about 2 eV either way. Silica's is 9.9 eV against a measured 8.9 (Afanas'ev and Stesmans, 2000).", "The quick quench leaves defects in some films, such as molecules of water, or silicon with under four anions."], "against_photoemission": "In this design's mean, the insulator's conduction edge over the channel's valence edge is 0.23 eV above one group's measured value, and the barrier for holes is 0.39 eV below one group's measured value. In this design's estimate for four sheets, against channels of more than one layer, the barrier for holes is 0.30 eV above the median of 2 series of measurements (whose values span 0.0 eV).", "this_stack": {"electron_barrier_ev": 1.843, "hole_barrier_ev": 3.318, "r2scan_gap_at_one_k_point_ev": 1.912}, "mean_of_all_stacks": {"electron_barrier_ev": 2.238, "hole_barrier_ev": 2.924, "percent_with_a_gap": 100.0}, "partly_crystallised": false, "strongest_bragg_peak_of_the_cations": 0.216, "closest_pair_across_without_hydrogen": {"atoms": "S–O", "angstrom": 2.91}, "hydrogens_on_no_anion": 0, "quench_ps": 14.4, "structure_from_learned_potential": {"lattice_angstrom": [[11.0, 0.0, 0.0], [-5.5, 9.526, 0.0], [0.0, 0.0, 25.902]], "sites_fractional": [["Mo", 0.1494, 0.6713, 0.0551], ["S", 0.8169, 0.3393, 0.9954], ["S", 0.8157, 0.3388, 0.1154], ["Mo", 0.3168, 0.0046, 0.0548], ["S", 0.9834, 0.6719, 0.9953], ["S", 0.9835, 0.6721, 0.1152], ["Mo", 0.1498, 0.1722, 0.0545], ["S", 0.8177, 0.8393, 0.9954], ["S", 0.8165, 0.8379, 0.1153], ["Mo", 0.3158, 0.5059, 0.0541], ["S", 0.9813, 0.1733, 0.9961], ["S", 0.9839, 0.1726, 0.1154], ["Mo", 0.4834, 0.838, 0.055], ["S", 0.1481, 0.505, 0.9948], ["S", 0.1506, 0.5058, 0.1152], ["Mo", 0.4831, 0.3392, 0.0543], ["S", 0.1502, 0.0042, 0.9951], ["S", 0.1509, 0.0065, 0.1149], ["Mo", 0.6501, 0.6718, 0.0549], ["S", 0.3158, 0.3388, 0.9939], ["S", 0.3157, 0.3406, 0.1134], ["Mo", 0.8159, 0.0049, 0.0557], ["S", 0.4842, 0.6726, 0.9946], ["S", 0.4828, 0.6712, 0.1146], ["Mo", 0.6502, 0.1718, 0.055], ["S", 0.3164, 0.8374, 0.9949], ["S", 0.3167, 0.8383, 0.115], ["Mo", 0.8166, 0.5056, 0.0553], ["S", 0.4837, 0.1715, 0.9946], ["S", 0.4833, 0.1725, 0.1143], ["Mo", 0.9839, 0.8384, 0.0553], ["S", 0.6512, 0.5063, 0.9947], ["S", 0.6488, 0.505, 0.1148], ["Mo", 0.9827, 0.3396, 0.0557], ["S", 0.6503, 0.005, 0.9953], ["S", 0.6489, 0.0049, 0.1153], ["O", 0.1889, 0.4005, 0.4951], ["Al", 0.7203, 0.1941, 0.6974], ["O", 0.2503, 0.247, 0.6178], ["O", 0.1307, 0.4616, 0.5887], ["Al", 0.6924, 0.5716, 0.582], ["O", 0.1385, 0.1235, 0.3387], ["Al", 0.5245, 0.3773, 0.7429], ["O", 0.1988, 0.0015, 0.6785], ["O", 0.3759, 0.9926, 0.2887], ["O", 0.0424, 0.5095, 0.6725], ["O", 0.2929, 0.2066, 0.5101], ["O", 0.2923, 0.3199, 0.405], ["O", 0.2129, 0.6611, 0.8392], ["Al", 0.0925, 0.2429, 0.3748], ["Al", 0.4979, 0.16, 0.3089], ["Al", 0.9851, 0.0004, 0.7643], ["O", 0.0216, 0.9279, 0.4965], ["Al", 0.7733, 0.6844, 0.7144], ["Al", 0.385, 0.7062, 0.8148], ["O", 0.4136, 0.7197, 0.7459], ["O", 0.4447, 0.2913, 0.3078], ["O", 0.7993, 0.6399, 0.3442], ["Al", 0.5515, 0.8349, 0.703], ["O", 0.1547, 0.4837, 0.7578], ["O", 0.7668, 0.0692, 0.2666], ["O", 0.8988, 0.8153, 0.7626], ["O", 0.0701, 0.7897, 0.8466], ["O", 0.1594, 0.406, 0.3448], ["O", 0.7964, 0.6058, 0.5225], ["Al", 0.4717, 0.4127, 0.2581], ["Al", 0.0741, 0.2151, 0.848], ["Al", 0.7491, 0.9383, 0.305], ["Al", 0.3175, 0.5312, 0.7195], ["Al", 0.887, 0.7499, 0.476], ["Al", 0.2128, 0.1823, 0.6824], ["O", 0.0557, 0.1462, 0.4374], ["O", 0.179, 0.3493, 0.6868], ["O", 0.0192, 0.5594, 0.3655], ["Al", 0.2127, 0.0125, 0.5125], ["Al", 0.7364, 0.1334, 0.3833], ["O", 0.8824, 0.8872, 0.2944], ["Al", 0.7422, 0.699, 0.2948], ["O", 0.5613, 0.3776, 0.5837], ["O", 0.027, 0.0883, 0.7044], ["O", 0.7594, 0.6503, 0.6442], ["O", 0.6199, 0.109, 0.4371], ["Al", 0.0282, 0.5463, 0.603], ["O", 0.9051, 0.6199, 0.7191], ["Al", 0.4066, 0.4459, 0.816], ["O", 0.4912, 0.8875, 0.8301], ["O", 0.9795, 0.7061, 0.4318], ["O", 0.4204, 0.5901, 0.845], ["O", 0.2413, 0.2855, 0.8221], ["Al", 0.1888, 0.5439, 0.5202], ["O", 0.1538, 0.7827, 0.7446], ["O", 0.7162, 0.276, 0.53], ["O", 0.9339, 0.539, 0.8038], ["Al", 0.8006, 0.4542, 0.753], ["O", 0.0682, 0.1018, 0.8937], ["Al", 0.0328, 0.5713, 0.434], ["O", 0.6139, 0.2328, 0.2486], ["Al", 0.5432, 0.0417, 0.7895], ["O", 0.3488, 0.7034, 0.547], ["O", 0.6292, 0.7026, 0.5795], ["O", 0.3396, 0.9682, 0.4845], ["Al", 0.35, 0.7166, 0.4042], ["Al", 0.0277, 0.3631, 0.7061], ["Al", 0.4331, 0.0342, 0.4239], ["O", 0.7617, 0.9821, 0.6163], ["Al", 0.8535, 0.2132, 0.807], ["O", 0.6381, 0.1589, 0.6331], ["O", 0.3152, 0.7045, 0.3284], ["O", 0.3987, 0.5081, 0.2764], ["O", 0.1524, 0.0289, 0.7835], ["Al", 0.759, 0.2196, 0.2743], ["O", 0.0772, 0.7298, 0.6297], ["O", 0.4264, 0.3061, 0.2037], ["O", 0.1038, 0.8321, 0.3284], ["O", 0.6187, 0.7585, 0.2966], ["O", 0.6837, 0.5339, 0.7549], ["Al", 0.0669, 0.6704, 0.6921], ["O", 0.4075, 0.14, 0.3825], ["O", 0.0433, 0.5805, 0.534], ["O", 0.0046, 0.3348, 0.845], ["O", 0.4301, 0.4816, 0.7483], ["O", 0.6117, 0.0174, 0.7278], ["Al", 0.6109, 0.996, 0.6057], ["O", 0.5011, 0.8374, 0.6373], ["O", 0.3903, 0.0517, 0.7803], ["Al", 0.2178, 0.2821, 0.4657], ["O", 0.9085, 0.3791, 0.2784], ["O", 0.6641, 0.5465, 0.2517], ["O", 0.3455, 0.8757, 0.3912], ["Al", 0.2437, 0.4161, 0.6205], ["O", 0.2216, 0.9792, 0.5751], ["Al", 0.6969, 0.1248, 0.4987], ["Al", 0.3195, 0.182, 0.7957], ["O", 0.3537, 0.2306, 0.7259], ["O", 0.8899, 0.2114, 0.6707], ["O", 0.9168, 0.2374, 0.3719], ["Al", 0.4496, 0.6637, 0.5935], ["O", 0.8702, 0.3138, 0.7494], ["Al", 0.3769, 0.3157, 0.5661], ["Al", 0.4141, 0.8578, 0.5086], ["O", 0.8879, 0.4271, 0.458], ["Al", 0.9186, 0.0086, 0.4706], ["Al", 0.9914, 0.7239, 0.7865], ["O", 0.8187, 0.0727, 0.4959], ["Al", 0.9179, 0.0706, 0.6512], ["Al", 0.2813, 0.8487, 0.3266], ["Al", 0.6281, 0.8138, 0.4188], ["O", 0.6862, 0.1552, 0.8249], ["Al", 0.9648, 0.6862, 0.3614], ["O", 0.6975, 0.803, 0.6969], ["O", 0.7839, 0.8251, 0.4504], ["Al", 0.4342, 0.642, 0.3169], ["Al", 0.0727, 0.5017, 0.8139], ["O", 0.6577, 0.1808, 0.3351], ["Al", 0.2397, 0.9661, 0.74], ["O", 0.835, 0.4603, 0.5965], ["O", 0.3672, 0.5787, 0.6541], ["Al", 0.8567, 0.4668, 0.519], ["O", 0.1545, 0.0099, 0.2395], ["Al", 0.0074, 0.4091, 0.3331], ["O", 0.934, 0.105, 0.801], ["Al", 0.6734, 0.3019, 0.592], ["O", 0.2105, 0.6329, 0.4517], ["O", 0.3832, 0.4781, 0.5713], ["O", 0.484, 0.6709, 0.3856], ["Al", 0.7547, 0.8116, 0.6272], ["O", 0.4837, 0.333, 0.8121], ["Al", 0.1031, 0.9037, 0.6227], ["O", 0.9479, 0.9258, 0.6248], ["O", 0.6511, 0.3076, 0.7212], ["Al", 0.3225, 0.2265, 0.3589], ["Al", 0.0711, 0.9688, 0.2989], ["O", 0.4951, 0.8233, 0.4562], ["O", 0.713, 0.9587, 0.3736], ["O", 0.5614, 0.995, 0.5421], ["H", 0.5708, 0.2316, 0.2161], ["H", 0.3364, 0.2213, 0.208], ["H", 0.2371, 0.9997, 0.2414], ["H", 0.7194, 0.5, 0.2516], ["H", 0.1786, 0.729, 0.8477], ["H", 0.5407, 0.9161, 0.8625], ["H", 0.9951, 0.0536, 0.9187], ["H", 0.0941, 0.8819, 0.8584]]}, "structure_after_r2scan": {"lattice_angstrom": [[11.0, 0.0, 0.0], [-5.5, 9.526, 0.0], [0.0, 0.0, 25.902]], "sites_fractional": [["Mo", 0.1342, 0.6704, 0.0445], ["S", 0.8012, 0.3377, 0.9841], ["S", 0.8, 0.3371, 0.105], ["Mo", 0.3016, 0.0034, 0.0449], ["S", 0.9675, 0.6706, 0.9844], ["S", 0.9673, 0.6699, 0.105], ["Mo", 0.1342, 0.1702, 0.0444], ["S", 0.8023, 0.838, 0.9842], ["S", 0.8004, 0.8367, 0.1048], ["Mo", 0.3007, 0.5036, 0.0438], ["S", 0.9669, 0.1723, 0.9851], ["S", 0.9676, 0.1706, 0.105], ["Mo", 0.4676, 0.8367, 0.0443], ["S", 0.1334, 0.5038, 0.984], ["S", 0.1351, 0.5041, 0.1048], ["Mo", 0.4671, 0.337, 0.0441], ["S", 0.136, 0.0026, 0.9853], ["S", 0.1349, 0.0043, 0.1053], ["Mo", 0.6342, 0.6704, 0.0441], ["S", 0.2999, 0.3362, 0.9835], ["S", 0.3006, 0.3374, 0.1041], ["Mo", 0.8007, 0.0039, 0.0446], ["S", 0.4677, 0.6707, 0.9838], ["S", 0.4674, 0.6696, 0.1045], ["Mo", 0.6344, 0.1705, 0.0441], ["S", 0.3009, 0.837, 0.9842], ["S", 0.3013, 0.8364, 0.105], ["Mo", 0.8004, 0.5038, 0.0444], ["S", 0.4672, 0.1697, 0.984], ["S", 0.4685, 0.1711, 0.1045], ["Mo", 0.9681, 0.8371, 0.045], ["S", 0.6341, 0.5037, 0.9838], ["S", 0.6331, 0.5034, 0.1045], ["Mo", 0.9673, 0.338, 0.0449], ["S", 0.6342, 0.0034, 0.9839], ["S", 0.6339, 0.0038, 0.1047], ["O", 0.195, 0.401, 0.4982], ["Al", 0.7242, 0.1948, 0.7006], ["O", 0.2563, 0.2482, 0.6209], ["O", 0.1366, 0.4626, 0.592], ["Al", 0.6956, 0.5735, 0.5847], ["O", 0.142, 0.1235, 0.341], ["Al", 0.5276, 0.3776, 0.7464], ["O", 0.2038, 0.0013, 0.6808], ["O", 0.377, 0.9911, 0.2911], ["O", 0.0475, 0.5101, 0.6757], ["O", 0.2967, 0.2076, 0.5126], ["O", 0.2968, 0.3208, 0.407], ["O", 0.2176, 0.6615, 0.8424], ["Al", 0.0954, 0.2432, 0.3767], ["Al", 0.4999, 0.1588, 0.3102], ["Al", 0.9883, 0.0005, 0.7663], ["O", 0.0255, 0.9294, 0.4989], ["Al", 0.7771, 0.6848, 0.7171], ["Al", 0.3909, 0.7071, 0.819], ["O", 0.4191, 0.7208, 0.7498], ["O", 0.4455, 0.2893, 0.308], ["O", 0.8017, 0.6406, 0.3483], ["Al", 0.5561, 0.8356, 0.7064], ["O", 0.1584, 0.4828, 0.7616], ["O", 0.7714, 0.0705, 0.2692], ["O", 0.9025, 0.8155, 0.7654], ["O", 0.0756, 0.7922, 0.8493], ["O", 0.1617, 0.4053, 0.3462], ["O", 0.8009, 0.6074, 0.5256], ["Al", 0.4785, 0.4149, 0.2589], ["Al", 0.0744, 0.2118, 0.8497], ["Al", 0.7538, 0.9394, 0.3075], ["Al", 0.3213, 0.5313, 0.7231], ["Al", 0.8909, 0.751, 0.4787], ["Al", 0.2178, 0.1818, 0.6853], ["O", 0.0591, 0.1477, 0.4397], ["O", 0.1839, 0.3506, 0.6901], ["O", 0.0225, 0.56, 0.3682], ["Al", 0.2171, 0.0136, 0.5146], ["Al", 0.7389, 0.1336, 0.3853], ["O", 0.8859, 0.8871, 0.2975], ["Al", 0.7462, 0.7, 0.2984], ["O", 0.5661, 0.3794, 0.5867], ["O", 0.0323, 0.0888, 0.7064], ["O", 0.7647, 0.652, 0.6469], ["O", 0.6235, 0.1104, 0.4394], ["Al", 0.0332, 0.5459, 0.6059], ["O", 0.9091, 0.6202, 0.7219], ["Al", 0.4098, 0.4443, 0.8205], ["O", 0.4973, 0.8885, 0.8343], ["O", 0.9838, 0.7068, 0.4347], ["O", 0.4247, 0.5896, 0.8489], ["O", 0.2449, 0.283, 0.8271], ["Al", 0.1939, 0.5444, 0.523], ["O", 0.1575, 0.7835, 0.7473], ["O", 0.72, 0.2764, 0.533], ["O", 0.9384, 0.5406, 0.8068], ["Al", 0.8042, 0.4555, 0.756], ["O", 0.0546, 0.079, 0.8893], ["Al", 0.0364, 0.5713, 0.4367], ["O", 0.6139, 0.2275, 0.2499], ["Al", 0.5471, 0.0419, 0.7934], ["O", 0.3538, 0.7046, 0.5499], ["O", 0.6333, 0.7048, 0.5828], ["O", 0.3446, 0.9697, 0.487], ["Al", 0.3543, 0.7178, 0.4066], ["Al", 0.0322, 0.3637, 0.7095], ["Al", 0.4367, 0.0357, 0.4258], ["O", 0.7663, 0.9838, 0.6195], ["Al", 0.8561, 0.2146, 0.8097], ["O", 0.6429, 0.1596, 0.6362], ["O", 0.3192, 0.7049, 0.3304], ["O", 0.4054, 0.5094, 0.2785], ["O", 0.1564, 0.0299, 0.7847], ["Al", 0.7608, 0.2198, 0.2764], ["O", 0.0814, 0.7299, 0.6323], ["O", 0.4454, 0.3197, 0.2017], ["O", 0.1067, 0.8325, 0.3314], ["O", 0.6229, 0.7598, 0.2995], ["O", 0.6868, 0.5344, 0.7576], ["Al", 0.0709, 0.6707, 0.6948], ["O", 0.411, 0.1411, 0.3841], ["O", 0.0481, 0.5801, 0.537], ["O", 0.0078, 0.3338, 0.848], ["O", 0.4316, 0.4801, 0.7527], ["O", 0.6158, 0.0176, 0.7315], ["Al", 0.6151, 0.9968, 0.6085], ["O", 0.5052, 0.8395, 0.6409], ["O", 0.3937, 0.0508, 0.784], ["Al", 0.222, 0.2829, 0.4676], ["O", 0.9095, 0.3795, 0.2813], ["O", 0.6713, 0.5487, 0.255], ["O", 0.3486, 0.8763, 0.3937], ["Al", 0.2494, 0.4173, 0.6239], ["O", 0.2254, 0.9802, 0.5773], ["Al", 0.701, 0.1262, 0.5011], ["Al", 0.3236, 0.1806, 0.7992], ["O", 0.358, 0.2301, 0.729], ["O", 0.894, 0.2119, 0.6743], ["O", 0.9193, 0.238, 0.3745], ["Al", 0.4541, 0.6654, 0.5969], ["O", 0.874, 0.3165, 0.7524], ["Al", 0.3809, 0.3167, 0.5687], ["Al", 0.4189, 0.8587, 0.5111], ["O", 0.8919, 0.4275, 0.461], ["Al", 0.9225, 0.0101, 0.4731], ["Al", 0.9966, 0.7258, 0.7894], ["O", 0.8235, 0.0747, 0.4989], ["Al", 0.9242, 0.0738, 0.6532], ["Al", 0.2834, 0.8477, 0.329], ["Al", 0.6318, 0.8139, 0.4212], ["O", 0.6897, 0.1587, 0.828], ["Al", 0.968, 0.6868, 0.3645], ["O", 0.7005, 0.8021, 0.6997], ["O", 0.7877, 0.8266, 0.453], ["Al", 0.4381, 0.6421, 0.3191], ["Al", 0.0763, 0.5022, 0.8176], ["O", 0.6588, 0.1789, 0.3371], ["Al", 0.2452, 0.967, 0.7423], ["O", 0.8407, 0.4599, 0.5996], ["O", 0.3729, 0.5799, 0.6579], ["Al", 0.861, 0.467, 0.522], ["O", 0.1554, 0.0074, 0.2415], ["Al", 0.0094, 0.4089, 0.3357], ["O", 0.9362, 0.1074, 0.8011], ["Al", 0.6781, 0.303, 0.5951], ["O", 0.2144, 0.6327, 0.4543], ["O", 0.3891, 0.4797, 0.575], ["O", 0.4874, 0.6713, 0.388], ["Al", 0.76, 0.8137, 0.6301], ["O", 0.4874, 0.3324, 0.8151], ["Al", 0.1075, 0.9038, 0.625], ["O", 0.9532, 0.9278, 0.6272], ["O", 0.655, 0.3084, 0.7243], ["Al", 0.3267, 0.2279, 0.3603], ["Al", 0.0747, 0.9687, 0.3012], ["O", 0.4995, 0.8247, 0.4586], ["O", 0.7161, 0.9591, 0.3761], ["O", 0.5662, 0.9955, 0.5448], ["H", 0.5743, 0.2422, 0.2188], ["H", 0.3545, 0.2351, 0.2023], ["H", 0.2397, 0.0003, 0.2439], ["H", 0.7276, 0.5034, 0.2543], ["H", 0.185, 0.7297, 0.852], ["H", 0.5408, 0.9176, 0.8679], ["H", 0.9702, 0.0172, 0.9077], ["H", 0.0906, 0.879, 0.864]]}, "definitions": "The barrier for holes is the channel's valence edge less the insulator's, and that for electrons is the insulator's conduction edge less the channel's. By our own rule, the glass's valence edge passes over one filled level for every 20 anions, which in oxides usually puts it 0.2 to 0.7 eV under the highest, and with nitrogen can put it further. Its conduction edge passes over up to as many empty levels that are spread over fewer than ten atoms.", "run_times": ["r²SCAN and HSE06 on the channel in our DFT code, 2 runs (3 to 12 atoms): 8 to 30 s each on 16 vCPUs (AMD EPYC, Intel Xeon).", "melt, quench and vibrations of the glass with PET-MAD, 6 runs (125 atoms): 1,840 to 2,189 s each on 4 vCPUs (Intel Xeon).", "r²SCAN relaxation of the glass in our DFT code, 6 runs (125 atoms): 111 to 282 s each on 16 vCPUs (AMD EPYC, Intel Xeon).", "levels of the glass in our DFT code, once with HSE06 and twice with dielectric-dependent PBE0, 6 runs (125 atoms): 141 to 354 s each on 16 vCPUs (AMD EPYC, Intel Xeon).", "melt and quench of the film with PET-MAD, 16 runs (147 atoms): 1,291 to 2,036 s each on 4 vCPUs (AMD EPYC, Intel Xeon).", "relaxation of the sheet on the film with PET-MAD and D3, 16 runs (183 atoms): 588 to 956 s each on 4 vCPUs (AMD EPYC).", "r²SCAN+rVV10 relaxation of the stack in our DFT code, 16 runs (183 atoms): 47 to 216 s each on 16 vCPUs (AMD EPYC, Intel Xeon)."]}